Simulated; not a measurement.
{"formula": "LiSr2SiO4F", "space_group": "P2_1/m", "property": "phonon spectrum", "method": {"name": "harmonic phonons by finite displacements in r²SCAN", "program": "The DFT code for the forces and phonopy 4.13 for the interpolation, with our own scripts for the force constants and sums", "known_error": "In our tests of r²SCAN on insulators without moments, the highest optical frequency at Γ, without any longitudinal shift, was typically 1.3% from the measured one (91 crystals) and the entropy at 298 K 1.2% (62), with nine in ten within about 6 and 4%, but one soft polar mode was 30% too low."}, "notes": ["The force constants are from frozen waves at 8 distinct wavevectors, on a superlattice that is at least 10 Å across.", "The LO–TO splitting is from Born charges and ε∞ found by perturbation theory with r²SCAN.", "The optical frequencies at Γ are without the shift of the longitudinal modes.", "The sums over the modes are given whether or not the crystal survives to each temperature, and leave out anharmonicity and thermal expansion.", "An instability between the calculated wavevectors could be missed, as could a weak one to a uniform strain.", "The Debye temperature is that of a Debye spectrum with the same mean frequency, and can lie far from the usual one, which rests on the sound waves.", "The dispersion's lines are in the reciprocal axes of the conventional cell, and run from Γ up to the wave that doubles the primitive cell. A point with * is interpolated, which is least sure for the lowest branches, and can make a real mode imaginary. At ζ = 0 the longitudinal modes have their shift for that direction.", "Wavevectors q are in the reciprocal axes of the conventional cell.", "The remaining notes are on the crystal's structure and ground state.", "The gap in r²SCAN is typically 20 to 30% too narrow, by our tests."], "values": {"has_imaginary_modes": false, "highest_frequency_cm-1": 1054, "optical_frequencies_at_gamma_cm-1": [52, 86, 87, 113, 117, 117, 119, 120, 128, 138, 143, 149, 150, 152, 163, 166, 168, 178, 192, 196, 208, 209, 247, 273, 283, 293, 346, 348, 352, 376, 378, 382, 387, 404, 419, 420, 430, 488, 505, 514, 521, 533, 562, 864, 867, 902, 910, 914, 933, 982, 985], "highest_longitudinal_frequency_at_gamma_cm-1": 1054, "frequencies_at_zone_boundary_cm-1": {"q = (1/2, 0, 0)": [33, 68, 76, 81, 82, 90, 97, 107, 107, 111, 128, 133, 136, 146, 146, 160, 161, 166, 180, 183, 186, 190, 205, 205, 228, 246, 273, 279, 302, 343, 362, 368, 371, 375, 379, 401, 402, 430, 431, 434, 490, 507, 524, 533, 536, 565, 863, 868, 903, 909, 911, 979, 983, 991], "q = (0, 0, 1/2)": [60, 64, 77, 88, 91, 97, 100, 105, 113, 115, 120, 130, 136, 139, 144, 149, 156, 173, 175, 179, 181, 198, 205, 220, 225, 241, 282, 296, 302, 348, 362, 368, 371, 376, 379, 392, 406, 420, 434, 457, 499, 503, 504, 516, 538, 560, 869, 870, 903, 908, 910, 940, 987, 1045], "q = (1/2, 0, 1/2)": [61, 62, 75, 82, 88, 89, 94, 110, 116, 131, 136, 140, 143, 147, 158, 161, 175, 175, 176, 185, 188, 190, 211, 216, 227, 247, 256, 277, 318, 342, 346, 349, 363, 384, 386, 391, 396, 428, 431, 443, 498, 500, 507, 524, 547, 558, 867, 868, 903, 908, 927, 935, 1008, 1018], "q = (0, 1/2, 1/2)": [70, 70, 94, 94, 103, 103, 108, 108, 119, 119, 141, 141, 145, 145, 162, 162, 178, 178, 208, 208, 218, 218, 229, 229, 245, 245, 280, 280, 305, 305, 356, 356, 369, 369, 381, 381, 413, 413, 455, 455, 506, 506, 512, 512, 535, 535, 861, 861, 904, 904, 952, 952, 999, 999], "q = (1/2, 1/2, 0)": [75, 75, 95, 95, 103, 103, 118, 118, 123, 123, 133, 133, 142, 142, 160, 160, 170, 170, 182, 182, 225, 225, 248, 248, 259, 259, 267, 267, 302, 302, 355, 355, 371, 371, 386, 386, 404, 404, 431, 431, 508, 508, 525, 525, 551, 551, 859, 859, 905, 905, 964, 964, 978, 978], "q = (0, 1/2, 0)": [76, 76, 90, 90, 100, 100, 111, 111, 117, 117, 128, 128, 140, 140, 171, 171, 174, 174, 193, 193, 209, 209, 239, 239, 253, 253, 280, 280, 299, 299, 337, 337, 376, 376, 392, 392, 403, 403, 444, 444, 513, 513, 524, 524, 549, 549, 858, 858, 905, 905, 963, 963, 979, 979], "q = (1/2, 1/2, 1/2)": [78, 78, 96, 96, 102, 102, 104, 104, 136, 136, 140, 140, 155, 155, 177, 177, 195, 195, 200, 200, 206, 206, 240, 240, 256, 256, 274, 274, 299, 299, 347, 347, 370, 370, 385, 385, 401, 401, 429, 429, 501, 501, 521, 521, 547, 547, 860, 860, 914, 914, 950, 950, 993, 993]}, "dispersion_cm-1": {"(ζ, 0, 0)": {"ζ = 0": [0, 0, 0, 52, 86, 87, 113, 117, 119, 120, 128, 138, 142, 143, 149, 152, 163, 163, 166, 168, 192, 196, 201, 208, 239, 260, 273, 283, 294, 346, 348, 352, 378, 378, 382, 404, 409, 419, 431, 457, 488, 514, 521, 530, 534, 562, 865, 867, 902, 909, 914, 981, 982, 987], "ζ = 1/4*": [31, 44, 56, 69, 87, 96, 106, 107, 117, 117, 131, 136, 136, 138, 153, 156, 157, 165, 174, 175, 186, 189, 203, 203, 238, 254, 270, 283, 301, 345, 354, 355, 378, 378, 384, 397, 402, 426, 431, 448, 488, 511, 522, 530, 537, 564, 864, 868, 902, 909, 912, 980, 982, 989], "ζ = 1/2": [33, 68, 76, 81, 82, 90, 97, 107, 107, 111, 128, 133, 136, 146, 146, 160, 161, 166, 180, 183, 186, 190, 205, 205, 228, 246, 273, 279, 302, 343, 362, 368, 371, 375, 379, 401, 402, 430, 431, 434, 490, 507, 524, 533, 536, 565, 863, 868, 903, 909, 911, 979, 983, 991]}, "(0, ζ, 0)": {"ζ = 0": [0, 0, 0, 59, 86, 87, 113, 117, 119, 120, 120, 138, 143, 149, 149, 150, 152, 163, 168, 178, 192, 194, 208, 209, 247, 250, 273, 283, 293, 346, 348, 353, 376, 378, 382, 387, 419, 420, 431, 456, 505, 514, 518, 521, 533, 562, 864, 867, 909, 914, 933, 964, 982, 985], "ζ = 1/4*": [45, 52, 76, 83, 94, 97, 112, 113, 116, 125, 127, 130, 143, 144, 156, 164, 168, 179, 186, 191, 197, 203, 208, 208, 247, 254, 267, 287, 287, 330, 336, 358, 373, 379, 384, 394, 407, 415, 430, 458, 506, 516, 516, 526, 539, 557, 860, 863, 909, 909, 943, 969, 979, 983], "ζ = 1/2": [76, 76, 90, 90, 100, 100, 111, 111, 117, 117, 128, 128, 140, 140, 171, 171, 174, 174, 193, 193, 209, 209, 239, 239, 253, 253, 280, 280, 299, 299, 337, 337, 376, 376, 392, 392, 403, 403, 444, 444, 513, 513, 524, 524, 549, 549, 858, 858, 905, 905, 963, 963, 979, 979]}, "(0, 0, ζ)": {"ζ = 0": [0, 0, 0, 52, 86, 87, 113, 117, 119, 120, 128, 130, 138, 143, 149, 152, 154, 163, 166, 168, 192, 195, 196, 208, 216, 273, 280, 283, 296, 346, 348, 352, 378, 382, 386, 404, 408, 419, 431, 466, 488, 505, 514, 521, 553, 562, 865, 867, 902, 909, 914, 936, 982, 1046], "ζ = 1/4*": [41, 45, 57, 83, 89, 91, 102, 105, 119, 120, 123, 126, 135, 141, 150, 153, 159, 164, 167, 172, 179, 197, 204, 217, 225, 248, 283, 297, 298, 347, 355, 357, 377, 377, 385, 394, 405, 419, 441, 457, 491, 505, 510, 518, 545, 561, 867, 868, 903, 909, 912, 938, 985, 1046], "ζ = 1/2": [60, 64, 77, 88, 91, 97, 100, 105, 113, 115, 120, 130, 136, 139, 144, 149, 156, 173, 175, 179, 181, 198, 205, 220, 225, 241, 282, 296, 302, 348, 362, 368, 371, 376, 379, 392, 406, 420, 434, 457, 499, 503, 504, 516, 538, 560, 869, 870, 903, 908, 910, 940, 987, 1045]}}, "density_of_states": {"bin_width_cm-1": 100, "percent_of_modes": [10, 29, 15, 14, 8, 10, 0, 0, 4, 10, 1]}, "mean_frequency_cm-1": 362, "mean_frequency_by_element_cm-1": {"Li": 393, "Sr": 133, "Si": 603, "O": 439, "F": 242}, "debye_temperature_of_the_mean_frequency_K": 695, "widest_gap_cm-1": 292, "branch_groups": [{"branches": 40, "range_cm-1": [0, 466], "kinetic_energy_percent": {"O": 36, "Sr": 30, "F": 15, "Li": 14}}, {"branches": 6, "range_cm-1": [488, 566], "kinetic_energy_percent": {"O": 69, "Si": 22}}, {"branches": 2, "range_cm-1": [858, 870], "kinetic_energy_percent": {"O": 98}}, {"branches": 6, "range_cm-1": [902, 1054], "kinetic_energy_percent": {"O": 57, "Si": 42}}], "zero_point_energy_meV_per_atom": 67.3, "vibrational_free_energy_meV_per_atom": {"50 K": 67, "100 K": 65, "200 K": 54, "298 K": 35, "600 K": -58, "1000 K": -237}, "vibrational_entropy_J_per_K_mol_atoms": {"50 K": 1.7, "100 K": 6.2, "200 K": 14.9, "298 K": 21.8, "600 K": 36.6, "1000 K": 48.6}, "isochoric_heat_capacity_J_per_K_mol_atoms": {"50 K": 3.9, "100 K": 9.4, "200 K": 15.7, "298 K": 19.0, "600 K": 22.8, "1000 K": 24.1}, "isochoric_specific_heat_at_298_K_J_per_g_K": 0.583, "mean_on_site_force_constant_N_per_m": {"Li": 66, "Sr": 114, "Si": 776, "O": 262, "F": 74}, "rms_displacement_along_one_axis_at_298_K_Å": {"Li": 0.109, "Sr": 0.088, "Si": 0.069, "O": 0.11, "F": 0.11}, "rms_displacement_along_one_axis_at_0_K_Å": {"Li": 0.082, "Sr": 0.041, "Si": 0.041, "O": 0.064, "F": 0.066}, "rms_displacement_by_axis_at_298_K_Å": {"Li": {"a": 0.108, "b": 0.103, "c": 0.112}, "Sr": {"a": 0.089, "b": 0.095, "c": 0.074}, "Si": {"a": 0.074, "b": 0.07, "c": 0.06}, "O": {"a": 0.118, "b": 0.112, "c": 0.096}, "F": {"a": 0.095, "b": 0.099, "c": 0.131}}}, "structure": {"cell": {"a": 6.547, "b": 5.402, "c": 6.936, "beta": 112.52}, "sites": [["Li", "2e", 0.148, 0.25, 0.8813], ["Sr", "2e", 0.1601, 0.25, 0.3732], ["Sr", "2e", 0.6355, 0.25, 0.8996], ["Si", "2e", 0.6546, 0.25, 0.3347], ["O", "2e", 0.4032, 0.25, 0.1563], ["O", "2e", 0.6601, 0.25, 0.5693], ["O", "4f", 0.2233, 0.5069, 0.7115], ["F", "2a", 0, 0, 0]], "relaxed_in": "r²SCAN", "starting_structure": "a calculated one from the Materials Project"}, "ground_state": {"method": "r²SCAN", "program": "dft", "energy_above_hull_meV_per_atom": 5, "magnetic_order": "none"}, "notes_on_the_results": {"notes": ["The zone's boundary is listed only where a wave doubles the cell. The softest mode there has 53% of its kinetic energy on Sr and 37% on O. O moves furthest."]}, "run_times": {"this_property": ["r²SCAN single point, 37 runs (18 atoms, 64 k-points): 12 to 19 s each on 4 vCPUs (AMD EPYC), summing to 9.2 min.", "r²SCAN single point, 110 runs (36 atoms, 32 k-points): 8 to 25 s each on 16 vCPUs (AMD EPYC), summing to 27 min.", "r²SCAN DFPT permittivity and Born charges with their ground state (18 atoms, 48 k-points, further k-points of its own for the field's response): 16 s on 16 vCPUs (AMD EPYC).", "phonopy, phonon spectrum and thermal properties from given force constants (18 atoms): 6 s on 4 vCPUs (AMD EPYC).", "phonopy, phonon density of states from given force constants (18 atoms): 3 s on 4 vCPUs (AMD EPYC).", "phonopy, phonon dispersion from given force constants (18 atoms): 2 s on 4 vCPUs (AMD EPYC).", "Together these used 7.9 vCPU-hours."]}}